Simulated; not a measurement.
{"formula": "RuP3O9", "space_group": "P2_1/c", "property": "effective masses", "method": {"name": "r²SCAN without spin–orbit coupling or phonons, as the bare bands' conductivity masses, averaged over each edge's carriers at 300 K", "program": "The DFT code and BoltzTraP2 26.3.1", "known_error": "We have no test on magnets or on bands as narrow as its electrons' and holes', whose masses depend strongly on the functional, and whose real carriers often hop as small polarons."}, "notes": ["A carrier's mass is the harmonic mean over directions.", "The distance to the next band is the least at one k-point, among the states within 0.1 eV of the edge.", "A density-of-states mass is that of one band with both spins which would hold as many carriers.", "The moments are held in their order, which a real crystal may have lost at 300 K. Another order, even of nearly the same energy, can halve or double a heavy mass.", "Values are capped at 50 mₑ. A heavier mass is only rough, and the interpolation's noise can make it far too light.", "Coordinates of k are in the reciprocal axes of the conventional cell.", "The remaining notes are on the crystal's structure and ground state.", "A real form can lie above another if it is made at high pressure or temperature. DFT can also misrank two forms, as r²SCAN puts rutile above anatase, and hcp Co above bcc.", "r²SCAN can choose the wrong magnetic order, or give one to a crystal that really has none."], "caution": "Some of these results are doubtful; see the notes after them.", "structure": {"cell": {"a": 6.328, "b": 15.426, "c": 8.396, "beta": 106.71}, "sites": [["Ru", "4e", 0.1197, 0.1359, 0.3783], ["P", "4e", 0.1513, 0.0445, 0.7218], ["P", "4e", 0.21, 0.1594, 0.0165], ["P", "4e", 0.4082, 0.614, 0.2031], ["O", "4e", 0.0594, 0.0044, 0.344], ["O", "4e", 0.0667, 0.1488, 0.1293], ["O", "4e", 0.1761, 0.0728, 0.9077], ["O", "4e", 0.1842, 0.2341, 0.9027], ["O", "4e", 0.1863, 0.123, 0.6268], ["O", "4e", 0.1978, 0.6634, 0.1392], ["O", "4e", 0.3609, 0.5172, 0.2506], ["O", "4e", 0.4445, 0.1118, 0.4064], ["O", "4e", 0.4649, 0.1531, 0.1198]], "relaxed_in": "r²SCAN", "starting_structure": "a calculated one from the Materials Project"}, "values": {"electron_mass_mₑ": 10, "electron_masses_by_direction_mₑ": {"at 4° from a": 4.2, "at 4° from the normal to the ab plane": 26, "along b": "over 50"}, "electron_density_of_states_mass_mₑ": 5.5, "effective_density_of_conduction_states_at_300_K_per_cm3": 3.2e+20, "conduction_bottom_at": "zone-boundary point k = (0.5, 0, 0)", "distance_to_the_next_conduction_band_of_its_spin_eV": 0.0, "distance_to_the_conduction_bottom_of_the_other_spin_eV": 1.59, "hole_mass_mₑ": 9.9, "hole_masses_by_direction_mₑ": {"along c": 4.7, "along b": 13, "normal to the bc plane": "over 50"}, "hole_density_of_states_mass_mₑ": 5.2, "effective_density_of_valence_states_at_300_K_per_cm3": 3e+20, "valence_top_at": "Γ", "distance_to_the_next_valence_band_of_its_spin_eV": 0.0, "distance_to_the_valence_top_of_the_other_spin_eV": 0.37}, "ground_state": {"method": "r²SCAN", "program": "dft", "energy_above_hull_meV_per_atom": 12, "magnetic_order": "ferromagnetic", "kind_of_order_is_decided_in_this_method": false}, "notes_on_the_results": {"notes": ["Electrons, whose edge lies at the zone-boundary point k = (0.5, 0, 0): 4.22 mₑ at 4° from a, 25.5 at 4° from the normal to the ab plane and 81 along b, with a harmonic mean of 10.4. Their density-of-states mass, that of one band with both spins which would hold as many carriers as all their valleys do, is 5.47 mₑ. At the edge's own wavevector, the next band of its spin lies 0.02 eV higher. Among the states within 0.1 eV of the edge, that vertical distance falls to zero. The other spin's edge lies about 1.59 eV higher.", "Holes, whose edge lies at Γ: 4.72 mₑ along c, 13.4 along b and 62 normal to the bc plane, with a harmonic mean of 9.91. Their density-of-states mass, that of one band with both spins which would hold as many carriers as all their valleys do, is 5.22 mₑ. At the edge's own wavevector, the next band of its spin lies 0.07 eV lower. Among the states within 0.1 eV of the edge, that vertical distance falls to zero. The other spin's edge lies about 0.37 eV lower.", "The gap of these bands, 0.65 eV, is well under HSE06's, 2.40, so their edges may be other states than the real ones, or have other shapes.", "A check of the slopes at some points suggests that the interpolation makes the holes about 12% too heavy.", "The remaining notes are on the crystal's structure and ground state.", "The crystal lies 12 meV per atom above another structure of this formula, one from the Materials Project in space group P-1.", "The magnetic order is undecided, since the lowest states are too close to rank with confidence.", "The gap depends on the order: in r²SCAN and on the same k-points, another state, with opposed spins and no net moment, has a gap that is 0.07 eV wider.", "Without a U, the gap in r²SCAN of a compound with moments on an open d shell can be several times too narrow.", "The ground state leaves out spin–orbit coupling, which is strong on Ru, and can change or remove the moments, and with them the order and any gap."]}, "run_times": {"this_property": ["r²SCAN single point with band energies, 4 runs (52 atoms, 60 k-points, spin-polarised): from 91 s (bands at 32 k-points) to 5.2 min (bands at 320 k-points) on 16 vCPUs (AMD EPYC), summing to 15 min.", "BoltzTraP2, band interpolation and Boltzmann transport (52 atoms, 14 bands, 104 irreducible k-points): 3 s on 4 vCPUs (AMD EPYC).", "Together these used 4.1 vCPU-hours."]}}